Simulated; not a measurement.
{"formula": "Ca2Au15Bi2", "space_group": "R-3m", "property": "optical response and colour of a metal", "method": {"name": "r²SCAN", "program": "dft", "known_error": "In our tests on 21 metals, its reflectance near 633 nm missed the measured one by 4 percentage points in the median, but by 19 to 28 in copper, TiN and AuAl₂, and in an earlier test by 38 in VN."}, "notes": ["The spectrum is that of independent particles, without local fields or spin–orbit coupling. The free electrons' damping isn't calculated, but taken as 0.1 eV. The transitions between bands are smeared by 0.1 eV, and their lifetimes, which would smooth peaks and dips, are left out.", "A reflectance is a flat surface's at normal incidence, and the colour is that of its mirror reflection in daylight. They and ε are means over polarisations. The film is free-standing and has that mean ε, and the sunlight is AM1.5G. The sphere is far smaller than the wavelength, and a value for a range is a mean over photon energy.", "r²SCAN puts the filled d bands of Au too high, so any transitions from them begin too low, in a true metal by some tenths of an eV.", "The lowest plasmon is taken as the first energy at which ε₁ rises through zero with an ε₂ under 2, or under 5 if that zero is sharp."], "values": {"unscreened_plasma_energy_of_free_electrons_eV": 4.05, "least_unscreened_plasma_energy_over_polarisations_eV": 3.45, "polarisation_of_plasmon_and_onset": "along c", "lowest_plasmon_eV": null, "interband_onset_eV": null, "reflectance_percent": {"450 nm": 54, "550 nm": 63, "633 nm": 68, "650 nm": 69}, "permittivity_at_633_nm": {"ε1": -11, "ε2": 15}, "interband_ε2": {"0.5 eV": 107, "0.75 eV": 64, "1 eV": 46, "1.25 eV": 37, "1.5 eV": 26, "2 eV": 14, "3 eV": 8.4, "5 eV": 5.1}, "plasmonic_quality_−ε1/ε2_at_633_nm": 0.76, "colour_CIELAB": {"L*": 84, "a*": -1, "b*": 8, "C*": 8}, "sunlight_absorbed_by_an_opaque_piece_percent": 32, "daylight_through_a_10_nm_film_percent": 30, "width_of_hyperbolic_range_eV": 0.0, "absorption_of_a_small_sphere_in_water_um2_per_um3": {"400 to 700 nm": 23, "700 to 1350 nm": 3.6}, "mean_interband_ε2_from_800_to_2500_nm": 51}, "structure": {"cell": {"a": 9.915, "c": 13.861}, "sites": [["Ca", "6c", 0, 0, 0.3616], ["Au", "9d", 0.5, 0, 0.5], ["Au", "18f", 0.3444, 0, 0], ["Au", "18h", 0.1597, 0.8403, 0.5045], ["Bi", "6c", 0, 0, 0.1091]], "relaxed_in": "r²SCAN", "starting_structure": "a calculated one from the Alexandria database"}, "ground_state": {"method": "r²SCAN", "program": "dft", "energy_above_hull_meV_per_atom": 38, "magnetic_order": "none"}, "notes_on_the_results": {"notes": ["The free electrons' plasma energy is 4.05 eV (3.4 across c and 5.0 along c). The plasmon is given for light polarised along c, where the crystal conducts best. That polarisation's ε₁ first rises through zero at 6.06 eV, but with an ε₂ of 3.4 that is too damped to count as a plasmon. With such a loss a zero counts only if its width is under a fifth of its energy, and this one's width is more than that energy. That polarisation has no plasmon up to 22 eV.", "For light polarised along c, the ε₂ of the transitions between bands is already over 1 at 0.3 eV, the lowest energy that is looked at, so no onset is given.", "At 633 nm, depending on the polarisation, it reflects 66% across c and 71% along c, a contrast of 5 points.", "The absorption of a small sphere of it in water has no strong, clear peak between 0.5 and 5 eV, but rises to 97 μm² per μm³ by 5 eV. The sphere's plasmon needs ε₁ near −3.5 and a small ε₂.", "From 6.25 eV to 6.79 eV, ε₁ is negative for one polarisation and positive for another, and that is the widest of several such stretches. But to count as hyperbolic it has to be larger in size than ε₂ in both, and no such range is 0.05 eV wide. Within that stretch it comes nearest at 6.42 eV, where ε is −0.23 + 3.8i across c and 0.22 + 3.4i along c."]}, "run_times": {"this_property": ["r²SCAN single point with independent-particle optics (19 atoms, 175 k-points, 293 bands, k·p interpolation between the k-points): 86 s on 16 vCPUs (AMD EPYC)."]}}